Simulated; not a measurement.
{"formula": "WRe3Be8", "space_group": "P3m1", "property": "electric field gradients and quadrupole couplings", "method": {"name": "r²SCAN", "program": "dft", "known_error": "In our tests on 74 crystals, 83 quadrupole couplings of various elements lay typically 10% from the measured ones, and within 25% four times in five, though small ones can be far off."}, "notes": ["Spin–orbit coupling is left out, which can move the gradients at and beside W and Re. In our tests it moved some heavy elements' by next to nothing, and Bi's in Bi₂Se₃ by over half."], "caution": "Some of these results are doubtful; see the notes after them.", "structure": {"cell": {"a": 4.373, "c": 7.156}, "sites": [["W", "1a", 0, 0, 0], ["Re", "1a", 0, 0, 0.3767], ["Re", "1b", "1/3", "2/3", 0.4998], ["Re", "1b", "1/3", "2/3", 0.8769], ["Be", "1c", "2/3", "1/3", 0.4401], ["Be", "1c", "2/3", "1/3", 0.9377], ["Be", "3d", 0.4972, 0.5028, 0.1907], ["Be", "3d", 0.836, 0.164, 0.6864]], "relaxed_in": "r²SCAN", "starting_structure": "a guess, made by putting other elements into another crystal's structure, and relaxing or resizing it with learned potentials"}, "values": {"sites": null}, "ground_state": {"method": "r²SCAN", "program": "dft", "energy_above_hull_meV_per_atom": 0, "magnetic_order": "none"}, "notes_on_the_results": {"notes": ["The gradients are for atoms at rest. Vzz is the tensor's principal value of largest size, in 10²¹ V/m², and η its asymmetry. C_Q is the size of eQVzz/h, for ¹⁸⁷Re, which has spin 5/2 and Q = +1940 mb (Stone, IAEA, INDC(NDS)-0833, 2021). A site's number counts its element's sites in the structure's order. None is given as a value, since a gradient at Re didn't settle.", "At Re1, Vzz = −5.10 along c (towards a neighbouring W) and η = 0, so ¹⁸⁷Re has C_Q = 239 MHz and its highest NQR line at 71.7 MHz.", "At Re2, Vzz = −2.88 along c (towards a neighbouring Re) and η = 0, so ¹⁸⁷Re has C_Q = 135 MHz and its highest NQR line at 40.5 MHz.", "The gradient at Re3 didn't settle, since its Vzz of about −0.34 changes by 0.18 on a coarser mesh of k-points.", "By Löwdin's projections, Re1's d orbitals hold 5.81 electrons, and dxy + dx²−y² − (dxz + dyz)/2 − dz² is −0.05, with z along the axis of Vzz; Re2's d orbitals hold 5.82 electrons, and dxy + dx²−y² − (dxz + dyz)/2 − dz² is −0.02, with z along the axis of Vzz. These counts move charge from anions to cations, so they compare only between sites with like neighbours, and to about 0.03 electron. A positive imbalance makes Vzz more positive, but uneven p orbitals, which aren't counted, often outweigh it.", "Vzz at other sites: W −4.14, Be1 +0.15, Be2 +0.24, Be3 +0.04 (with η = 1.00, so of unsure sign), Be4 −0.05.", "At another element's site that isn't called unsure, a coarser mesh of k-points may change the gradient by up to a quarter, or by 0.04 × 10²¹ V/m² where it is small."]}, "run_times": {"this_property": ["r²SCAN single point with electric field gradients (12 atoms, 1,944 k-points, 800 eV cutoff): 29 s on 16 vCPUs (AMD EPYC).", "r²SCAN single point with electric field gradients (12 atoms, 847 k-points, 800 eV cutoff): 36 s on 4 vCPUs (AMD EPYC).", "r²SCAN single point (12 atoms, 847 k-points): 12 s on 4 vCPUs (AMD EPYC).", "Together these used 11 vCPU-minutes."]}}